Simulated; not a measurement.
{"material": "amorphous SiO₂/largely crystalline HfO₂ with an oxide layer of 50% Dy and 50% W", "family": "dipole layers between amorphous silica and largely crystalline hafnia", "design": {"dopant": "Dy", "codopant": "W", "share": 50}, "added_cations_1e14_per_cm2": {"Dy": 3.63, "W": 3.63}, "method": "Learned potentials made this structure. NEP89 quenched the two films, and PET-MAD relaxed them, and then, with every mass set to 25 u, melted the middle of the stack at 5000 K, held it at 3200 K for 4.5 ps, cooled it to 1400 K in 9 ps and then to 100 K, and relaxed it. r²SCAN in our DFT code at 500 eV (PAW, Γ point, dipole correction) then relaxed it for up to 12 steps, towards 0.12 eV/Å. Atoms tagged 0 stayed where the potentials put them, and those tagged 2 moved as one body. The undoped stacks' and crystalline oxides' values were calculated beforehand in our DFT code, with the same PAW files. A threshold shift is the vacuum step of a blank, which is the same stack with a layer of HfO₂, less this stack's. The learned potential is poor for open 4f shells, so it melted Y in place of Dy, and only the DFT relaxation tells the two apart. There Dy is trivalent, with its 4f electrons held in the core, so their levels are left out of the gap.", "check_against_measurements": "This method missed its check: for six elements, differences between mean shifts were 0.32 V off, where 0.25 was allowed and predicting no change gives 0.44. That supports a large change's direction, and not its size. The other quantities are unchecked. Measured with Dy alone, in other stacks: about −0.25 V from a 1 nm cap, of which an unknown share reached the interface (Van Elshocht et al., Journal of Vacuum Science and Technology B 27, 209, 2009). No measured shift was compared for W.", "limits": "There is no silicon channel, gate metal or fixed charge, and the layer was put at the interface by hand. The potentials have no explicit long-range electrostatics. PET-MAD's energies favour large dipoles more than r²SCAN's do, so it probably exaggerates differences between layers. The slab's free faces can set its gap. The melt's height is fixed by an assumed volume for each oxide, which the added thickness mostly repeats.", "note": "This is one small glass. Its step scatters from glass to glass by 0.6 to 1.2 V, depending on the layer, so only the mean of many is a prediction. A state's shares are as our DFT code divides it among the atoms, and another division would give other shares.", "caution": "Some of these results are doubtful; see the notes after them.", "zero_of_the_shifts": "The blank only adds HfO₂ to HfO₂, which should shift nothing, yet its vacuum step lies 0.26 ± 0.05 V from that of the stack with no layer, for an unknown cause. So the zero of these shifts is unsure by about that much, and those from the blank were mostly more negative than the measured ones.", "threshold_shift_of_all_cells_V": {"mean": -0.297, "standard_error": 0.073, "cells": 128, "mean_from_the_stack_with_no_layer": -0.032}, "r2SCAN": {"vacuum_step_hafnia_less_silica_eV": -1.479, "slab_gap_eV": 3.129, "highest_filled_state_shares": {"O": 0.96, "Si": 0.0, "Hf": 0.04, "Dy": 0.0, "W": 0.0}, "lowest_empty_state_shares": {"O": 0.38, "Si": 0.01, "Hf": 0.03, "Dy": 0.01, "W": 0.57}, "threshold_shift_V": -0.138, "largest_force_left_eV_per_angstrom": 0.13, "dopants": {"Dy": {"effective_coordination_number": 5.03, "oxygen_bond_angstrom": 2.241, "share_of_its_oxygens_on_Si": 0.53, "share_of_its_oxygens_on_Hf": 0.26}, "W": {"effective_coordination_number": 4.72, "oxygen_bond_angstrom": 1.85, "share_of_its_oxygens_on_Si": 0.19, "share_of_its_oxygens_on_Hf": 0.52}}, "Si_O_Si_bridges": 40, "oxygens_on_one_Si": 16, "O_O_bonds": 0}, "structure_from_the_learned_potentials": {"cell_angstrom": [10.5, 10.5, 30.0], "elements": "O O O O Si O Si O O O O O Si O O Si Si Si O Si Si O O O Si O Si O O Si O O O Si O O O O O Si Si O O Si O O O O O Si Si O O O O O O Si Si O Si O O O Si Si O O Si O O Si O O Hf Hf O O O O O O O O O Hf Hf O Hf O Hf Hf Hf Hf O O Hf O Hf O O O O O O O O Hf Hf O Hf Hf Hf O O O Hf O O O O O O Hf O Hf O O O O O O Hf Hf O O O Hf O O O O Hf Hf O O O O O O O Dy O W Dy O Dy W W O O W O Dy O O O O O O", "tags": "10110000110111101011100100001110110111110001000101110100000011100101001011211212112221121211122221221211121222221122222121121111121221211112221211111111111111111111111111", "positions_angstrom": [[4.113, 9.157, 8.925], [8.443, 6.073, 7.851], [5.163, 7.086, 10.432], [4.413, 1.219, 10.068], [9.724, 2.888, 8.333], [2.887, 0.908, 8.037], [4.263, 3.494, 7.005], [10.034, 6.24, 5.841], [0.385, 8.926, 10.332], [8.574, 2.699, 14.379], [4.219, 4.968, 6.338], [9.31, 6.38, 10.456], [4.092, 2.832, 10.158], [7.467, 4.625, 9.593], [8.927, 8.684, 16.838], [7.697, 0.242, 5.862], [9.855, 3.476, 13.657], [8.454, 5.959, 6.218], [8.622, 0.579, 11.56], [8.437, 1.394, 15.367], [5.398, 6.494, 11.961], [3.634, 6.554, 8.2], [2.22, 6.694, 6.035], [10.248, 2.541, 12.322], [1.938, 1.7, 6.951], [7.77, 4.581, 5.628], [6.352, 8.117, 6.122], [4.83, 7.526, 5.978], [6.643, 5.457, 11.96], [7.467, 9.968, 11.421], [7.867, 3.098, 11.644], [3.028, 2.708, 6.249], [8.906, 8.782, 8.898], [8.849, 5.446, 9.267], [8.655, 2.882, 7.145], [9.374, 2.014, 9.664], [3.996, 5.847, 12.535], [2.162, 2.654, 17.174], [3.676, 9.95, 13.808], [9.074, 2.086, 11.256], [7.491, 9.409, 8.505], [9.236, 10.458, 5.419], [0.541, 7.594, 7.936], [1.814, 8.769, 11.068], [6.641, 9.567, 5.39], [3.904, 3.24, 8.597], [10.012, 4.357, 8.967], [6.838, 9.87, 9.932], [6.643, 8.289, 7.705], [3.963, 7.587, 9.43], [6.85, 4.156, 10.989], [2.51, 10.178, 10.649], [7.672, 0.173, 7.496], [8.113, 8.599, 12.03], [0.144, 10.117, 7.703], [0.609, 8.67, 5.535], [5.844, 3.1, 6.834], [0.024, 8.908, 8.784], [0.727, 7.261, 6.336], [7.322, 1.73, 5.31], [8.958, 7.299, 17.597], [4.623, 0.826, 16.119], [2.652, 7.56, 10.39], [1.306, 0.767, 5.778], [0.179, 10.134, 6.073], [3.469, 0.117, 9.366], [0.671, 2.4, 7.751], [2.343, 5.928, 14.745], [3.73, 6.478, 6.602], [7.495, 7.1, 5.576], [5.429, 3.49, 10.777], [7.357, 3.101, 6.216], [3.909, 1.033, 18.608], [8.252, 10.428, 14.588], [7.422, 7.1, 24.262], [7.452, 4.917, 17.881], [10.351, 8.852, 21.108], [8.57, 1.85, 24.69], [3.652, 3.526, 19.542], [8.896, 3.601, 22.877], [7.572, 2.395, 20.483], [2.516, 9.143, 20.118], [3.32, 5.346, 24.687], [0.922, 3.597, 22.684], [0.883, 8.849, 24.642], [0.727, 0.061, 20.444], [9.307, 3.432, 20.214], [8.572, 8.848, 24.69], [5.711, 3.646, 20.436], [6.171, 3.602, 22.677], [4.171, 0.101, 20.383], [5.785, 1.405, 17.741], [0.242, 6.948, 20.535], [7.423, 3.6, 24.263], [3.326, 8.854, 24.686], [6.13, 8.851, 24.631], [4.762, 8.852, 23.157], [6.051, 3.265, 18.393], [10.014, 8.85, 23.168], [3.325, 1.85, 24.686], [5.952, 5.567, 16.707], [3.642, 3.6, 22.869], [7.489, 7.065, 18.407], [7.615, 8.76, 20.799], [1.127, 7.996, 16.366], [3.646, 7.101, 22.877], [1.242, 0.679, 18.589], [4.762, 1.852, 23.156], [7.425, 0.099, 24.263], [0.881, 1.852, 24.645], [10.013, 1.851, 23.169], [2.175, 3.599, 24.267], [7.919, 0.223, 20.503], [0.551, 3.415, 14.796], [8.895, 7.103, 22.872], [6.125, 5.351, 24.634], [2.175, 7.1, 24.267], [6.172, 7.099, 22.675], [0.924, 7.103, 22.683], [4.92, 5.644, 20.912], [3.645, 0.103, 22.87], [6.244, 0.196, 19.286], [1.973, 6.17, 20.406], [2.18, 0.1, 24.268], [10.173, 7.294, 18.686], [6.541, 7.211, 20.434], [1.042, 5.191, 16.973], [10.0, 1.68, 21.058], [4.964, 1.836, 21.084], [0.878, 5.354, 24.635], [3.046, 6.661, 18.081], [8.568, 5.353, 24.686], [4.759, 5.35, 23.158], [3.474, 7.315, 20.056], [6.129, 1.853, 24.63], [4.852, 8.695, 21.061], [9.785, 5.265, 21.007], [0.302, 3.307, 16.837], [9.077, 3.59, 18.169], [8.898, 0.1, 22.877], [0.924, 0.099, 22.687], [6.173, 0.099, 22.677], [5.518, 7.404, 16.941], [10.009, 5.353, 23.162], [9.806, 1.437, 16.285], [2.422, 1.318, 20.665], [7.274, 5.058, 19.943], [5.665, 7.657, 13.101], [6.27, 8.701, 15.511], [6.428, 10.163, 12.678], [5.196, 7.656, 18.908], [9.694, 7.045, 12.381], [8.872, 5.873, 16.806], [2.385, 2.38, 19.033], [0.062, 10.02, 17.142], [2.909, 3.266, 11.158], [3.412, 7.701, 13.752], [2.119, 6.571, 16.505], [3.284, 0.746, 14.937], [3.833, 7.597, 15.896], [1.464, 8.234, 12.555], [7.232, 8.931, 13.977], [8.414, 7.645, 14.207], [2.553, 4.129, 13.052], [0.822, 3.287, 19.32], [1.784, 0.208, 15.679], [9.86, 5.005, 13.163], [7.216, 1.526, 16.396], [3.184, 2.321, 14.081], [9.369, 10.462, 19.25]]}, "structure_after_r2SCAN": {"cell_angstrom": [10.5, 10.5, 30.0], "elements": "O O O O Si O Si O O O O O Si O O Si Si Si O Si Si O O O Si O Si O O Si O O O Si O O O O O Si Si O O Si O O O O O Si Si O O O O O O Si Si O Si O O O Si Si O O Si O O Si O O Hf Hf O O O O O O O O O Hf Hf O Hf O Hf Hf Hf Hf O O Hf O Hf O O O O O O O O Hf Hf O Hf Hf Hf O O O Hf O O O O O O Hf O Hf O O O O O O Hf Hf O O O Hf O O O O Hf Hf O O O O O O O Dy O W Dy O Dy W W O O W O Dy O O O O O O", "tags": "10110000110111101011100100001110110111110001000101110100000011100101001011211212112221121211122221221211121222221122222121121111121221211112221211111111111111111111111111", "positions_angstrom": [[4.108, 9.139, 8.919], [8.443, 6.073, 7.851], [5.244, 6.997, 10.337], [4.452, 1.17, 10.036], [9.724, 2.888, 8.333], [2.887, 0.908, 8.037], [4.263, 3.494, 7.005], [10.034, 6.24, 5.841], [0.395, 8.843, 10.316], [8.678, 2.529, 14.143], [4.219, 4.968, 6.338], [9.273, 6.371, 10.422], [4.112, 2.775, 10.124], [7.468, 4.552, 9.543], [9.25, 8.034, 16.338], [7.697, 0.242, 5.862], [9.931, 3.379, 13.464], [8.454, 5.959, 6.218], [8.689, 0.496, 11.537], [8.576, 1.181, 15.076], [5.457, 6.367, 11.855], [3.634, 6.554, 8.2], [2.22, 6.694, 6.035], [10.35, 2.461, 12.135], [1.938, 1.7, 6.951], [7.77, 4.581, 5.628], [6.352, 8.117, 6.122], [4.83, 7.526, 5.978], [6.708, 5.353, 11.916], [7.513, 9.907, 11.406], [7.906, 2.997, 11.574], [3.028, 2.708, 6.249], [8.908, 8.791, 8.898], [8.827, 5.422, 9.252], [8.655, 2.882, 7.145], [9.354, 1.932, 9.581], [4.047, 5.72, 12.386], [2.231, 2.26, 16.771], [3.701, 9.85, 13.308], [9.112, 1.992, 11.168], [7.491, 9.409, 8.505], [9.236, 10.458, 5.419], [0.541, 7.594, 7.936], [1.809, 8.817, 11.069], [6.641, 9.567, 5.39], [3.904, 3.24, 8.597], [10.012, 4.357, 8.967], [6.838, 9.859, 9.934], [6.643, 8.289, 7.705], [4.006, 7.572, 9.432], [6.88, 4.056, 10.943], [2.438, 10.224, 10.574], [7.672, 0.173, 7.496], [8.171, 8.529, 11.954], [0.144, 10.117, 7.703], [0.609, 8.67, 5.535], [5.844, 3.1, 6.834], [0.024, 8.908, 8.784], [0.727, 7.261, 6.336], [7.322, 1.73, 5.31], [9.13, 6.661, 17.099], [4.664, 0.566, 15.672], [2.789, 7.622, 10.538], [1.306, 0.767, 5.778], [0.179, 10.134, 6.073], [3.468, 0.105, 9.34], [0.671, 2.4, 7.751], [2.197, 5.884, 14.408], [3.73, 6.478, 6.602], [7.495, 7.1, 5.576], [5.442, 3.418, 10.768], [7.357, 3.101, 6.216], [4.007, 0.56, 18.177], [8.451, 10.134, 14.467], [7.604, 6.574, 23.825], [7.518, 4.364, 17.432], [10.527, 8.334, 20.656], [8.752, 1.324, 24.253], [3.751, 3.019, 19.132], [9.078, 3.075, 22.44], [7.686, 1.88, 20.078], [2.71, 8.65, 19.672], [3.501, 4.82, 24.25], [1.104, 3.071, 22.247], [1.065, 8.323, 24.205], [0.878, -0.46, 19.989], [9.423, 2.922, 19.857], [8.753, 8.322, 24.253], [5.822, 3.131, 20.026], [6.352, 3.076, 22.24], [4.288, -0.402, 19.942], [5.859, 0.944, 17.306], [0.411, 6.423, 20.102], [7.604, 3.074, 23.826], [3.507, 8.328, 24.249], [6.311, 8.325, 24.194], [4.943, 8.326, 22.72], [6.122, 2.782, 18.016], [10.195, 8.324, 22.731], [3.506, 1.324, 24.249], [6.051, 5.058, 16.252], [3.823, 3.074, 22.432], [7.615, 6.487, 17.82], [7.816, 8.236, 20.351], [1.43, 7.777, 16.461], [3.828, 6.575, 22.44], [1.378, 0.185, 18.15], [4.943, 1.326, 22.719], [7.607, -0.427, 23.826], [1.062, 1.326, 24.208], [10.195, 1.325, 22.732], [2.357, 3.073, 23.83], [8.032, -0.291, 20.031], [0.645, 3.307, 14.568], [9.076, 6.577, 22.434], [6.307, 4.825, 24.197], [2.357, 6.574, 23.83], [6.354, 6.573, 22.238], [1.106, 6.577, 22.246], [5.06, 5.149, 20.485], [3.827, -0.423, 22.433], [6.373, -0.297, 18.817], [2.147, 5.727, 19.778], [2.361, -0.426, 23.831], [10.17, 6.597, 18.336], [6.777, 6.663, 20.038], [1.374, 4.922, 16.776], [10.138, 1.141, 20.62], [5.1, 1.322, 20.651], [1.059, 4.828, 24.198], [3.635, 6.202, 17.584], [8.749, 4.827, 24.249], [4.94, 4.824, 22.722], [3.718, 6.819, 19.662], [6.311, 1.327, 24.193], [5.017, 8.225, 20.674], [9.966, 4.748, 20.612], [0.379, 3.126, 16.605], [9.144, 3.1, 17.86], [9.08, -0.426, 22.44], [1.105, -0.427, 22.25], [6.354, -0.427, 22.24], [5.57, 6.867, 16.648], [10.191, 4.827, 22.725], [9.937, 1.247, 15.985], [2.541, 0.821, 20.234], [7.406, 4.566, 19.515], [5.702, 7.57, 12.958], [6.344, 8.47, 15.445], [6.497, 10.073, 12.686], [5.485, 7.253, 18.605], [9.78, 6.992, 12.319], [9.115, 5.175, 16.36], [2.486, 1.887, 18.589], [0.073, 9.706, 16.668], [2.876, 3.188, 11.042], [3.393, 7.604, 13.419], [2.348, 6.329, 16.206], [3.281, 0.553, 14.53], [3.972, 7.289, 15.46], [1.391, 8.274, 12.535], [7.232, 8.698, 13.872], [8.298, 7.299, 14.004], [2.438, 4.027, 12.898], [0.903, 2.808, 18.894], [1.8, -0.118, 15.214], [9.979, 4.901, 12.963], [7.311, 1.33, 16.044], [3.139, 2.178, 13.794], [9.482, 9.958, 18.772]]}, "notes_on_the_results": {"known_limit": "Where our DFT code holds a lanthanide's 4f shell in the core, it uses pslibrary's PAW files with an added f projector. That projector was set by agreement with VASP, so a repeat in VASP isn't wholly independent. "}, "run_times": ["melt and quench of 2 cells with the learned potential PET-MAD, 64 runs (170 atoms): 2,054 to 5,430 s each on 4 vCPUs (AMD EPYC, Intel Xeon).", "r²SCAN relaxation in our DFT code, 128 runs (170 atoms): 115 to 960 s each on 16 vCPUs (AMD EPYC, Intel Xeon).", "HSE06 single point in our DFT code, 4 runs (170 atoms): 704 to 1,156 s each on 16 vCPUs (AMD EPYC, Intel Xeon)."]}